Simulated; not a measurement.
{"material": "amorphous SiO₂/largely crystalline HfO₂ with an oxide layer of 50% Al and 50% Dy, at 3.6×10¹⁴ cations/cm²", "family": "thinner and thicker dipole layers between amorphous silica and largely crystalline hafnia", "design": {"dopant": "Al", "codopant": "Dy", "share": 50, "cations": 4}, "added_cations_1e14_per_cm2": {"Al": 1.81, "Dy": 1.81}, "method": "Learned potentials made this structure. NEP89 quenched the two films, and PET-MAD relaxed them, and then, with every mass set to 25 u, melted the middle of the stack at 5000 K, held it at 3200 K for 4.5 ps, cooled it to 1400 K in 9 ps and then to 100 K, and relaxed it. r²SCAN in our DFT code at 500 eV (PAW, Γ point, dipole correction) then relaxed it for up to 12 steps, towards 0.12 eV/Å. Atoms tagged 0 stayed where the potentials put them, and those tagged 2 moved as one body. The undoped stacks' and crystalline oxides' values were calculated beforehand in our DFT code, with the same PAW files. A threshold shift is the vacuum step of a blank, which is the same stack with a layer of HfO₂, less this stack's. The learned potential is poor for open 4f shells, so it melted Y in place of Dy, and only the DFT relaxation tells the two apart. There Dy is trivalent, with its 4f electrons held in the core, so their levels are left out of the gap. The blank's layer has as many cations as this one. What HSE06 adds to the blank is taken from a blank with eight. No cell was tested for whether bonds still join the silica to the hafnia.", "check_against_measurements": "At this dose the method failed its check. With La, Al and Y, mean shifts from the blank were 0.165 V off, where predicting no shift gives 0.166, though the three came out in the measured order. From the stack with no layer, which wasn't the check's zero, they were 0.05 V off. The measured values were interpolated or scaled from other doses, and the other elements and quantities are unchecked at this one. Measured with Al alone, in other stacks: +40 mV for each 10¹⁴/cm² (Suarez-Segovia et al., IEEE Electron Device Letters), and +0.12 V for 0.56 nm of its oxide (Zheng et al., IEEE Transactions on Electron Devices, 2022). Measured with Dy alone, in other stacks: about −0.25 V from a 1 nm cap, of which an unknown share reached the interface (Van Elshocht et al., Journal of Vacuum Science and Technology B 27, 209, 2009).", "limits": "There is no silicon channel, gate metal or fixed charge, and the layer was put at the interface by hand. The potentials have no explicit long-range electrostatics. PET-MAD's energies favour large dipoles more than r²SCAN's do, so it probably exaggerates differences between layers. The slab's free faces can set its gap. The melt's height is fixed by an assumed volume for each oxide, which the added thickness mostly repeats.", "note": "This is one small glass. Its step scatters from glass to glass by 0.6 to 1.2 V, depending on the layer, so only the mean of many is a prediction. A state's shares are as our DFT code divides it among the atoms, and another division would give other shares.", "caution": "Some of these results are doubtful; see the notes after them.", "zero_of_the_shifts": "The blank only adds HfO₂ to HfO₂, which should shift nothing, yet its vacuum step lies 0.21 ± 0.05 V from that of the stack with no layer, for an unknown cause. So the zero of these shifts is unsure by about that much, and those from the blank were mostly more negative than the measured ones. This layer's mean shift is negative from the blank and positive from the stack with no layer, so the calculation doesn't show which way it moves a threshold.", "threshold_shift_of_all_cells_V": {"mean": -0.112, "standard_error": 0.088, "cells": 124, "mean_from_the_stack_with_no_layer": 0.103}, "r2SCAN": {"vacuum_step_hafnia_less_silica_eV": -0.209, "slab_gap_eV": 3.589, "highest_filled_state_shares": {"O": 0.96, "Si": 0.0, "Hf": 0.04, "Dy": 0.0, "Al": 0.0}, "lowest_empty_state_shares": {"O": 0.41, "Si": 0.02, "Hf": 0.53, "Dy": 0.04, "Al": 0.01}, "threshold_shift_V": -1.013, "largest_force_left_eV_per_angstrom": 0.074, "dopants": {"Al": {"effective_coordination_number": 3.93, "oxygen_bond_angstrom": 1.767, "share_of_its_oxygens_on_Si": 0.62, "share_of_its_oxygens_on_Hf": 0.62}, "Dy": {"effective_coordination_number": 4.66, "oxygen_bond_angstrom": 2.202, "share_of_its_oxygens_on_Si": 0.4, "share_of_its_oxygens_on_Hf": 0.7}}, "Si_O_Si_bridges": 41, "oxygens_on_one_Si": 14, "O_O_bonds": 0}, "structure_from_the_learned_potentials": {"cell_angstrom": [10.5, 10.5, 28.0], "elements": "O O Si O Si O Si O O O O Si O Si O O Si O O O O O O Si O O O O Si O O O Si Si Si O O Si O O Si O Si O O Si Si O O Si O Si Si O Si Si O O O O O O O O O O O Si O O Si Si Hf O O Hf O Hf Hf O O O O O O Hf O Hf O O O O O Hf Hf O Hf Hf O O Hf Hf O O Hf Hf Hf O O Hf O Hf O O O O O O Hf Hf O O O Hf O Hf O O O O O O O O O O O O Hf O O O Hf Hf Dy O O Al O Dy O O O Al", "tags": "1110001100010010101011111100111101111010010011000101000010111001101101012222221122122222112122221221112112112121112222121212112111211111211211211111111111", "positions_angstrom": [[6.779, 2.696, 10.516], [2.932, 5.456, 10.222], [1.452, 5.853, 10.702], [10.055, 2.446, 9.14], [4.059, 4.326, 6.19], [10.076, 6.903, 7.981], [6.134, 8.193, 11.675], [9.197, 6.44, 12.388], [9.13, 8.247, 6.103], [6.52, 6.773, 7.944], [8.006, 0.011, 6.035], [1.624, 1.087, 12.014], [5.602, 4.932, 6.124], [1.937, 6.441, 5.882], [10.103, 8.773, 11.425], [5.473, 0.71, 6.772], [7.895, 5.749, 11.941], [7.048, 4.171, 8.176], [6.362, 0.889, 12.463], [9.766, 10.467, 7.888], [8.86, 0.245, 10.282], [1.205, 7.258, 9.906], [2.275, 0.534, 10.602], [3.328, 1.388, 9.673], [5.202, 4.667, 9.871], [7.463, 9.095, 11.899], [3.003, 5.303, 5.344], [2.064, 6.485, 7.507], [10.401, 9.961, 14.042], [6.512, 6.644, 12.125], [1.066, 2.507, 11.505], [3.185, 8.849, 14.529], [3.913, 1.186, 6.616], [8.727, 9.209, 10.81], [6.722, 4.095, 9.736], [4.8, 1.03, 10.27], [1.393, 6.328, 12.221], [9.46, 9.825, 6.398], [7.752, 5.13, 10.458], [7.665, 1.368, 8.229], [1.809, 9.397, 6.139], [8.227, 8.032, 9.761], [6.841, 5.403, 7.121], [6.835, 9.361, 8.148], [0.4, 0.323, 12.771], [10.361, 3.189, 10.698], [6.793, 7.977, 9.003], [0.389, 10.054, 5.614], [3.007, 0.001, 5.906], [4.592, 8.215, 14.14], [3.948, 2.685, 5.897], [3.692, 4.386, 9.291], [1.074, 7.456, 8.342], [0.328, 6.162, 5.577], [9.141, 1.09, 8.904], [9.542, 6.713, 6.455], [7.518, 4.604, 13.071], [3.537, 4.511, 7.67], [3.124, 2.986, 9.819], [4.676, 6.583, 14.244], [0.355, 4.694, 10.321], [3.166, 1.264, 8.062], [1.465, 8.93, 7.702], [8.819, 10.147, 14.282], [4.932, 8.669, 12.606], [2.218, 7.992, 5.377], [0.303, 8.346, 13.921], [5.646, 1.87, 11.404], [8.254, 5.712, 6.341], [9.918, 4.075, 14.434], [6.946, 0.243, 7.278], [8.738, 3.484, 13.487], [9.831, 8.864, 22.219], [2.827, 2.367, 20.65], [8.076, 4.771, 22.646], [8.08, 0.957, 21.131], [9.826, 2.369, 20.647], [4.578, 0.957, 21.134], [6.365, 2.781, 16.105], [8.108, 1.077, 19.057], [2.828, 7.615, 20.634], [1.079, 10.009, 22.651], [8.008, 5.938, 18.966], [8.082, 10.013, 22.652], [9.83, 5.088, 20.831], [6.33, 8.866, 22.223], [6.328, 10.342, 20.841], [1.081, 6.203, 21.114], [5.329, 4.073, 14.916], [4.864, 3.49, 17.448], [4.576, 10.013, 22.656], [1.064, 6.434, 19.055], [9.834, 7.615, 20.631], [2.83, 3.62, 22.232], [6.329, 3.624, 22.227], [8.077, 2.327, 22.603], [3.192, 2.326, 18.487], [9.828, 3.622, 22.229], [9.831, 10.342, 20.835], [5.645, 8.062, 10.141], [3.267, 1.872, 14.923], [8.144, 10.295, 17.612], [4.58, 2.325, 22.607], [7.624, 3.442, 17.647], [6.351, 4.998, 18.491], [1.079, 0.956, 21.129], [9.445, 2.653, 18.435], [2.608, 1.296, 16.749], [1.079, 7.567, 22.589], [0.799, 4.795, 15.821], [1.08, 4.765, 22.647], [0.94, 0.046, 17.404], [2.64, 5.226, 17.431], [4.112, 7.411, 16.779], [6.329, 5.089, 20.826], [8.082, 7.573, 22.585], [6.324, 2.368, 20.647], [2.831, 5.086, 20.833], [2.88, 6.969, 18.466], [8.08, 6.206, 21.112], [7.121, 8.596, 17.516], [4.581, 4.77, 22.648], [2.622, 3.704, 15.227], [2.829, 8.864, 22.222], [1.237, 1.333, 18.945], [6.936, 0.327, 14.248], [1.075, 2.322, 22.604], [1.909, 8.652, 17.45], [0.827, 10.18, 15.375], [4.419, 1.079, 18.99], [6.331, 7.618, 20.633], [9.865, 9.284, 17.837], [0.094, 3.926, 17.472], [5.174, 1.416, 15.012], [9.226, 3.17, 11.921], [7.795, 2.415, 14.329], [4.583, 7.572, 22.585], [5.874, 8.813, 15.034], [4.03, 5.365, 15.967], [2.829, 10.34, 20.838], [2.274, 6.158, 15.056], [7.131, 0.844, 16.261], [4.58, 6.204, 21.112], [1.662, 7.978, 15.509], [9.714, 7.141, 18.266], [2.704, 1.226, 13.191], [6.136, 5.963, 16.75], [0.076, 7.451, 12.42], [0.092, 6.639, 16.267], [5.199, 4.848, 12.923], [9.766, 1.232, 17.095], [4.654, 6.049, 19.041], [4.76, 2.947, 12.204], [5.892, 7.77, 16.621]]}, "structure_after_r2SCAN": {"cell_angstrom": [10.5, 10.5, 28.0], "elements": "O O Si O Si O Si O O O O Si O Si O O Si O O O O O O Si O O O O Si O O O Si Si Si O O Si O O Si O Si O O Si Si O O Si O Si Si O Si Si O O O O O O O O O O O Si O O Si Si Hf O O Hf O Hf Hf O O O O O O Hf O Hf O O O O O Hf Hf O Hf Hf O O Hf Hf O O Hf Hf Hf O O Hf O Hf O O O O O O Hf Hf O O O Hf O Hf O O O O O O O O O O O O Hf O O O Hf Hf Dy O O Al O Dy O O O Al", "tags": "1110001100010010101011111100111101111010010011000101000010111001101101012222221122122222112122221221112112112121112222121212112111211111211211211111111111", "positions_angstrom": [[6.75, 2.732, 10.508], [2.916, 5.462, 10.229], [1.434, 5.866, 10.694], [10.055, 2.446, 9.14], [4.059, 4.326, 6.19], [10.076, 6.903, 7.981], [6.13, 8.246, 11.65], [9.19, 6.512, 12.341], [9.13, 8.247, 6.103], [6.52, 6.773, 7.944], [8.006, 0.011, 6.035], [1.584, 1.137, 11.981], [5.602, 4.932, 6.124], [1.937, 6.441, 5.882], [10.129, 8.806, 11.358], [5.473, 0.71, 6.772], [7.891, 5.813, 11.909], [7.048, 4.171, 8.176], [6.344, 0.914, 12.429], [9.766, 10.467, 7.888], [8.85, 0.26, 10.272], [1.218, 7.277, 9.902], [2.232, 0.569, 10.576], [3.313, 1.405, 9.67], [5.192, 4.708, 9.856], [7.471, 9.129, 11.861], [3.003, 5.303, 5.344], [2.064, 6.485, 7.507], [10.357, 10.046, 13.989], [6.514, 6.704, 12.104], [1.079, 2.58, 11.482], [3.167, 8.952, 14.435], [3.913, 1.186, 6.616], [8.732, 9.222, 10.782], [6.708, 4.131, 9.735], [4.78, 1.054, 10.269], [1.365, 6.341, 12.212], [9.46, 9.825, 6.398], [7.729, 5.184, 10.433], [7.665, 1.368, 8.229], [1.809, 9.397, 6.139], [8.233, 8.033, 9.744], [6.841, 5.403, 7.121], [6.835, 9.361, 8.148], [0.32, 0.409, 12.704], [10.358, 3.22, 10.666], [6.793, 7.977, 9.003], [0.389, 10.054, 5.614], [3.007, 0.001, 5.906], [4.574, 8.306, 14.077], [3.948, 2.685, 5.897], [3.682, 4.405, 9.294], [1.074, 7.456, 8.342], [0.328, 6.162, 5.577], [9.141, 1.09, 8.904], [9.542, 6.713, 6.455], [7.528, 4.656, 13.022], [3.537, 4.511, 7.67], [3.121, 3.002, 9.806], [4.67, 6.675, 14.165], [0.335, 4.727, 10.276], [3.166, 1.264, 8.062], [1.465, 8.93, 7.702], [8.784, 10.204, 14.274], [4.919, 8.746, 12.542], [2.218, 7.992, 5.377], [0.279, 8.441, 13.857], [5.619, 1.907, 11.399], [8.254, 5.712, 6.341], [9.941, 4.154, 14.34], [6.946, 0.243, 7.278], [8.747, 3.537, 13.43], [9.805, 9.102, 22.1], [2.802, 2.604, 20.532], [8.05, 5.008, 22.527], [8.054, 1.194, 21.012], [9.8, 2.606, 20.529], [4.552, 1.194, 21.015], [6.373, 2.907, 16.075], [8.108, 1.258, 18.941], [2.802, 7.852, 20.515], [1.053, 10.246, 22.532], [7.986, 6.13, 18.861], [8.056, 10.25, 22.533], [9.804, 5.325, 20.713], [6.304, 9.103, 22.104], [6.302, 10.579, 20.723], [1.055, 6.44, 20.995], [5.385, 4.2, 14.854], [4.856, 3.664, 17.357], [4.55, 10.25, 22.538], [1.045, 6.624, 18.939], [9.808, 7.852, 20.513], [2.804, 3.858, 22.113], [6.303, 3.861, 22.108], [8.051, 2.564, 22.484], [3.135, 2.563, 18.37], [9.802, 3.859, 22.111], [9.805, 10.579, 20.717], [5.636, 8.086, 10.12], [3.28, 2.011, 14.826], [8.164, 10.44, 17.534], [4.555, 2.562, 22.489], [7.644, 3.612, 17.553], [6.354, 5.148, 18.43], [1.054, 1.193, 21.011], [9.496, 2.782, 18.322], [2.58, 1.485, 16.643], [1.053, 7.804, 22.471], [0.827, 4.94, 15.716], [1.054, 5.002, 22.529], [0.946, 0.209, 17.301], [2.637, 5.338, 17.356], [4.109, 7.551, 16.696], [6.303, 5.326, 20.707], [8.056, 7.81, 22.466], [6.299, 2.605, 20.528], [2.805, 5.323, 20.715], [2.87, 7.127, 18.372], [8.054, 6.443, 20.993], [7.158, 8.729, 17.412], [4.555, 5.007, 22.529], [2.662, 3.852, 15.102], [2.803, 9.101, 22.103], [1.159, 1.573, 18.818], [6.909, 0.424, 14.233], [1.049, 2.559, 22.486], [1.919, 8.822, 17.354], [0.805, 10.296, 15.294], [4.36, 1.312, 18.87], [6.305, 7.856, 20.514], [9.888, 9.445, 17.776], [0.128, 4.054, 17.348], [5.168, 1.548, 14.945], [9.214, 3.192, 11.865], [7.812, 2.473, 14.263], [4.557, 7.809, 22.466], [5.847, 8.917, 14.971], [4.056, 5.491, 15.915], [2.803, 10.577, 20.719], [2.291, 6.303, 15.002], [7.097, 0.976, 16.221], [4.554, 6.442, 20.994], [1.647, 8.109, 15.44], [9.695, 7.31, 18.151], [2.658, 1.258, 13.159], [6.132, 6.106, 16.677], [0.08, 7.504, 12.384], [0.095, 6.769, 16.168], [5.204, 4.918, 12.878], [9.754, 1.363, 16.961], [4.646, 6.225, 18.932], [4.734, 2.98, 12.202], [5.895, 7.901, 16.566]]}, "notes_on_the_results": {"known_limit": "Where our DFT code holds a lanthanide's 4f shell in the core, it uses pslibrary's PAW files with an added f projector. That projector was set by agreement with VASP, so a repeat in VASP isn't wholly independent. "}, "run_times": ["melt and quench of 2 cells with the learned potential PET-MAD, 64 runs (154 atoms): 1,965 to 4,939 s each on 4 vCPUs (AMD EPYC, Intel Xeon).", "r²SCAN relaxation in our DFT code, 126 runs (154 atoms): 100 to 594 s each on 16 vCPUs (AMD EPYC, Intel Xeon).", "HSE06 single point in our DFT code, 4 runs (154 atoms): 413 to 609 s each on 16 vCPUs (AMD EPYC)."]}